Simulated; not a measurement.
{"reaction": "SiH3Me + H2O → SiH2Me(OH) + H2", "what": "Exchange of H in methylsilane with H2O, in the gas", "ligands": {"Me": "methyl", "OH": "hydroxo"}, "about": "Each species is calculated as one uncharged molecule in vacuum, in its lowest form found, whatever its form in a real solid, liquid or vapour. Molecules are chosen to fill series, and some have never been made.", "series": ["Exchange of X in SiMeX3 with H2O, in the gas", "Exchange of H in SiH3Z with H2O, in the gas", "Exchange of H in SiH3Me with a co-reactant, in the gas"], "method": {"program": "The DFT code, in Gaussian basis sets, with all electrons and scalar relativity (X2C).", "structures": "Shapes, conformers and spins were searched with the learned potential OrbMol-v2. The lowest few of each spin were then relaxed in PBE0-D3(BJ), which also gave the harmonic vibrations. That used x2c-TZVPPall on C and H, and the energies' basis on other atoms.", "energies": "Single points on those structures, each with a search for lower electronic states, in x2c-TZVPPall (quadruple zeta from K on) with added diffuse functions, and with no counterpoise correction. Open shells are unrestricted, and so is a singlet where that lowers it. Each species has the spin that is lowest in ωB97M-V, which is the main method. ωB97M(2) is a double hybrid.", "CCSD(T)": "On restricted Hartree–Fock orbitals, in x2c-TZVPPall, plus MP2's change on going to x2c-QZVPPall with added diffuse functions. Hf to Hg instead have cc-pwCVTZ-PP and cc-pwCVQZ-PP, with core potentials. The valence is correlated, with any shells just under it, and the rest is frozen. It isn't extrapolated to a complete basis.", "thermal_terms": "An ideal gas at 1 bar, of rigid rotors with PBE0-D3(BJ)'s unscaled harmonic vibrations. The entropy of modes under about 100 cm⁻¹ is damped by Grimme's formula. Only one conformer counts, so entropies and free energies of floppy molecules are rough. All the methods share these terms, and the spin–orbit shift.", "charges_and_bond_orders": "Intrinsic charges and spin populations come from the DFT code's own form of intrinsic atomic orbitals, and bond orders are Wiberg–Mayer indices in similar orbitals.", "spin_orbit_coupling": "Only degenerate radicals' first-order lowering is counted, from their PBE0 orbitals, or for a free atom from the DFT code's built-in PBE atom."}, "check_against_measurements": "On 30 measured exchange enthalpies (nearly all the mean, per ligand, of replacing all of a centre's halides, methyls or hydrides with HF or water), ωB97M-V is off by a mean of 5 kJ/mol (11%), and passes the marks that were set beforehand. Its changes between like molecules are 19% off, and 58 of the 58 clear ones have the right sign. The other methods' mean errors are PBE0-D3(BJ) 15% on 32, r²SCAN-D4 10% on 32, ωB97M(2) 9.7%, CCSD(T) 7.6%. Cases that the two ωB97M functionals were probably fitted to don't count for those.", "check_of_the_search": "Of 139 random reactions that were searched again, with 2.5 times the effort and other random starts, 0 of 263 species and 2 of 32 saddles came out over 4 kJ/mol lower. The largest fall in a barrier was 41 kJ/mol (13%). The reaction enthalpies moved by a mean of 0.1 kJ/mol (0.04%). That leaves out 1 whose repeat hadn't ended.", "products_less_reactants": {"enthalpy_at_298_K_kJ_per_mol": {"ωB97M-V": -79.7, "PBE0-D3(BJ)": -71.8, "r²SCAN-D4": -83.6, "ωB97M(2)": -78.8, "CCSD(T)": -80.3}, "agreement": "The 5 values agree on its sign. They span 12 kJ/mol, or 15% of ωB97M-V's.", "its_parts_kJ_per_mol": {"ωB97M-V electronic energy": -68.6, "spin–orbit shift": 0.0, "PBE0-D3(BJ) zero-point energy": -12.8, "heating to 298 K": 1.8}, "PBE0-D3(BJ)_entropy_at_298_K_J_per_mol_K": -18, "ωB97M-V_Gibbs_energy_at_1_bar_kJ_per_mol": {"298 K": -74, "500 K": -71, "700 K": -70}, "D3(BJ)_dispersion's_part_of_PBE0's_value_kJ_per_mol": -1.8}, "barrier": {"path": "One step, in the reactant's spin, in which one molecule of the co-reactant binds to the centre, and passes a hydrogen to the leaving ligand's donor atom. No other mechanism was searched, and one may be faster. Any complex of the two reactants isn't calculated here. Where a Lewis acid meets a base such as NH3 or H2O, the barrier from their complex can be higher by 100 kJ/mol or more.", "search": "It's the lowest found in 16 tries with the learned potential OrbMol-v2, refined in PBE0-D3(BJ). It was followed downhill to both sides in PBE0-D3(BJ) too.", "check_against_measurements": "This kind of step is unchecked, as the check had no such case. A check on 9 measured activation energies (of β-hydride elimination from alkyls of B, Al and Ga, and of the decay of SiH4, Si2H6 and GeH4) missed its marks, as only 5 gave a saddle in PBE0. With ωB97M-V added for such saddles, 9 of the same cases give one, and ωB97M-V is off by a mean of 10 kJ/mol (6.3%), and most on Si2H6, whose saddle lies under its products. Its changes between like molecules are 83% off, and too few are clear for a verdict.", "from_the_separate_reactants_to_the_saddle_without_tunnelling": {"enthalpy_at_298_K_kJ_per_mol": {"ωB97M-V": 148.5, "PBE0-D3(BJ)": 139.8, "r²SCAN-D4": 134.2, "ωB97M(2)": 156.0, "CCSD(T)": 159.1}, "agreement": "The 5 values agree on its sign. They span 25 kJ/mol, or 17% of ωB97M-V's.", "its_parts_kJ_per_mol": {"ωB97M-V electronic energy": 156.3, "spin–orbit shift": 0.0, "PBE0-D3(BJ) zero-point energy": -2.1, "heating to 298 K": -5.7}, "PBE0-D3(BJ)_entropy_at_298_K_J_per_mol_K": -133, "ωB97M-V_Gibbs_energy_at_1_bar_kJ_per_mol": {"298 K": 188, "500 K": 216, "700 K": 243}, "D3(BJ)_dispersion's_part_of_PBE0's_value_kJ_per_mol": -5.6}, "saddle_in_PBE0-D3(BJ)": {"imaginary_wavenumber_cm⁻¹": 1146, "breaking": [{"bond": "O–H", "length_Å": 1.109, "order": 0.49}, {"bond": "Si–H", "length_Å": 1.76, "order": 0.42}], "forming": [{"bond": "H–H", "length_Å": 1.162, "order": 0.27}, {"bond": "Si–O", "length_Å": 1.892, "order": 0.44}], "moving_hydrogen's_intrinsic_charge_e": 0.33, "centre's_intrinsic_charge_e": 0.88, "atoms_Å": "Si 0.000 0.000 0.000; H 0.239 -1.457 -0.190; H -0.349 0.410 -1.411; H -0.317 -0.387 1.688; C 1.475 1.059 0.427; H 2.032 0.654 1.271; H 2.134 1.156 -0.438; H 1.132 2.061 0.697; O -1.681 0.689 0.528; H -1.330 0.103 1.402; H -2.457 0.387 0.041"}}, "rates": {"method": "Transition-state theory for this one path, with no tunnelling or recrossing, for a free precursor molecule in 100 Pa of the co-reactant. It's capped where the step or its reverse would outrun the collisions of hard spheres 5 Å across. Where the two bind by over about 90 kJ/mol, most of the precursor can be held as their complex, and reacts more slowly than this. It's the forward rate alone, in the high-pressure limit, so a small molecule at a reactor's pressure can be far slower, and a surface far faster. The rates aren't checked against measurements, and an error of 10 kJ/mol changes one 8-fold at 300 °C. The methods share their entropies, whose error can be tenfold too, and isn't in the spread.", "200 °C": {"log10_of_the_rate_per_s": {"ωB97M-V": -13.4, "PBE0-D3(BJ)": -12.5, "r²SCAN-D4": -11.8, "ωB97M(2)": -14.2, "CCSD(T)": -14.6}, "spread_across_methods_in_powers_of_ten": 2.8, "in_ωB97M-V": {"set_by": "the saddle", "ΔH_kJ_per_mol": 148, "log10_of_the_prefactor_of_exp(−ΔH/RT)_per_s": 2.9}}, "300 °C": {"log10_of_the_rate_per_s": {"ωB97M-V": -10.5, "PBE0-D3(BJ)": -9.7, "r²SCAN-D4": -9.2, "ωB97M(2)": -11.2, "CCSD(T)": -11.5}, "spread_across_methods_in_powers_of_ten": 2.3, "in_ωB97M-V": {"set_by": "the saddle", "ΔH_kJ_per_mol": 148, "log10_of_the_prefactor_of_exp(−ΔH/RT)_per_s": 3.0}}, "400 °C": {"log10_of_the_rate_per_s": {"ωB97M-V": -8.4, "PBE0-D3(BJ)": -7.8, "r²SCAN-D4": -7.3, "ωB97M(2)": -9.0, "CCSD(T)": -9.3}, "spread_across_methods_in_powers_of_ten": 1.9, "in_ωB97M-V": {"set_by": "the saddle", "ΔH_kJ_per_mol": 149, "log10_of_the_prefactor_of_exp(−ΔH/RT)_per_s": 3.1}}}, "species": [{"species": "SiH3Me", "name": "methylsilane", "formula": "CH6Si", "spin": "singlet", "starts_relaxed": {"by the learned potential": 16, "by DFT, until clearly higher": 3}, "in_PBE0-D3(BJ)": {"bonds_to_the_centre": [{"ligand": "H", "count": 3, "distances_Å": {"Si–H": 1.487}, "bond_order": 0.96, "relaxed_force_constant_N_per_m": 280, "ligand's_intrinsic_charge_e": -0.13}, {"ligand": "Me", "count": 1, "distances_Å": {"Si–C": 1.87}, "bond_order": 0.95, "relaxed_force_constant_N_per_m": 289, "ligand's_intrinsic_charge_e": -0.27}], "angles_degrees": {"C–Si–H": [111], "H–Si–H": [108]}, "centre's_charge_e": {"intrinsic": 0.65, "Bader": 2.72}, "dipole_moment_D": 0.82, "highest_filled_level_eV": -9.23, "orbital_gap_eV": 9.03, "zero_point_energy_kJ_per_mol": 159.6, "entropy_at_298_K_J_per_mol_K": 255, "strongest_harmonic_infrared_bands_[cm⁻¹,km/mol]": [[515, 17], [880, 124], [934, 200], [951, 71], [2213, 326]], "atoms_Å": "Si 0.000 0.000 0.000; H 0.834 -1.147 -0.449; H -0.952 0.337 -1.092; H -0.787 -0.435 1.185; C 1.072 1.473 0.422; H 1.771 1.227 1.223; H 1.650 1.793 -0.446; H 0.460 2.315 0.752"}}, {"species": "H2O", "name": "water", "formula": "H2O", "smiles": "O", "spin": "singlet"}, {"species": "SiH2Me(OH)", "name": "hydroxy(methyl)silane", "formula": "CH6OSi", "spin": "singlet", "starts_relaxed": {"by the learned potential": 24, "by DFT, until clearly higher": 2}, "in_PBE0-D3(BJ)": {"bonds_to_the_centre": [{"ligand": "H", "count": 2, "distances_Å": {"Si–H": 1.491}, "bond_order": 0.9, "relaxed_force_constant_N_per_m": 273, "ligand's_intrinsic_charge_e": -0.17}, {"ligand": "Me", "count": 1, "distances_Å": {"Si–C": 1.854}, "bond_order": 0.92, "relaxed_force_constant_N_per_m": 305, "ligand's_intrinsic_charge_e": -0.28}, {"ligand": "OH", "count": 1, "distances_Å": {"Si–O": 1.653}, "bond_order": 0.79, "relaxed_force_constant_N_per_m": 453, "ligand's_intrinsic_charge_e": -0.46}], "angles_degrees": {"C–Si–H": [111], "C–Si–O": [107], "H–Si–H": [107], "H–Si–O": [110]}, "centre's_charge_e": {"intrinsic": 1.09, "Bader": 2.9}, "dipole_moment_D": 0.53, "highest_filled_level_eV": -8.47, "orbital_gap_eV": 8.22, "zero_point_energy_kJ_per_mol": 177.1, "entropy_at_298_K_J_per_mol_K": 296, "strongest_harmonic_infrared_bands_[cm⁻¹,km/mol]": [[730, 136], [849, 186], [968, 182], [2182, 187], [2190, 124]], "atoms_Å": "Si 0.000 0.000 0.000; H 1.019 -0.178 1.073; H -0.148 1.465 -0.233; C -1.619 -0.760 0.490; H -1.995 -0.300 1.406; H -1.504 -1.831 0.667; H -2.364 -0.620 -0.295; O 0.483 -0.759 -1.387; H 1.309 -0.486 -1.782"}}, {"species": "H2", "name": "hydrogen", "formula": "H2", "smiles": "[H][H]", "spin": "singlet"}], "run_times": ["search over shapes, conformers and spins, with the learned potential OrbMol-v2, 4 runs (2 to 9 atoms): 10 to 21 s each on 4 vCPUs (AMD EPYC).", "PBE0-D3(BJ) relaxations and vibrations, in the DFT code, 4 runs (2 to 9 atoms): 3 to 49 s each on 4 vCPUs (AMD EPYC).", "single points in four functionals, with PBE0's charges and bond orders, in the DFT code, 5 runs (2 to 11 atoms): 10 to 35 s each on 4 vCPUs (AMD EPYC).", "CCSD(T) in a triple-zeta basis, and MP2 in a quadruple-zeta one, in the DFT code, 3 runs (8 to 11 atoms): 5 to 19 s each on 8 vCPUs (AMD EPYC).", "CCSD(T) in a triple-zeta basis, and MP2 in a quadruple-zeta one, in the DFT code, 2 runs (2 to 3 atoms): 3 s each on 4 vCPUs (AMD EPYC).", "search for the saddle point, with the learned potential OrbMol-v2 (11 atoms): 111 s on 4 vCPUs (AMD EPYC).", "PBE0-D3(BJ) saddle search and vibrations, in the DFT code (11 atoms): 90 s on 4 vCPUs (AMD EPYC)."]}